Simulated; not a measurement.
{"formula": "ZrRhSb", "space_group": "F-43m", "property": "shifts of the vibrations at Γ with pressure", "method": {"name": "harmonic modes at Γ, from force constants by perturbation theory in r²SCAN, in cells with 2% less and more volume, with the shape and atoms relaxed", "program": "The DFT code, with our own scripts for the modes and their slopes", "known_error": "In our tests on 14 insulators without moments, half of 62 measured slopes, all under 10 cm⁻¹ per GPa, were met within 0.4, and nine in ten within 1.1."}, "notes": ["A Grüneisen parameter is −d ln ν/d ln V, and a slope is that times the frequency over the bulk modulus, both at zero pressure and 0 K.", "Polar modes are taken at their transverse frequencies.", "In our tests, two codes' Grüneisen parameters differed by up to 0.15 for lines above 170 cm⁻¹, and mostly by up to 0.4 for those from 90 to 150, and none under 90 was compared.", "The values leave out spin–orbit coupling.", "The remaining notes are on the crystal's structure and ground state.", "The gap in r²SCAN is typically 20 to 30% too narrow, by our tests."], "structure": {"cell": {"a": 6.296}, "sites": [["Zr", "4a", 0, 0, 0], ["Rh", "4c", 0.25, 0.25, 0.25], ["Sb", "4b", 0.5, 0.5, 0.5]], "relaxed_in": "r²SCAN", "starting_structure": "a calculated one from the Materials Project"}, "values": {"highest_mode_slope_cm-1_per_GPa": 2.9, "highest_mode_gruneisen_parameter": 2.09, "least_gruneisen_parameter_of_modes_from_50_cm-1": 1.85, "modes": [{"frequency_cm-1": 184, "symmetry": "T2", "allowed_in": "Raman and infrared", "gruneisen_parameter": 1.85, "slope_cm-1_per_GPa": 2.3, "kinetic_energy_and_motion": "Sb 61%, Zr 21%, Rh 18%; stretches Rh–Sb"}, {"frequency_cm-1": 207, "symmetry": "T2", "allowed_in": "Raman and infrared", "gruneisen_parameter": 2.09, "slope_cm-1_per_GPa": 2.9, "kinetic_energy_and_motion": "Zr 50%, Rh 50%"}], "bulk_modulus_GPa": 149}, "ground_state": {"method": "r²SCAN", "program": "dft", "energy_above_hull_meV_per_atom": 0, "magnetic_order": "none"}, "notes_on_the_results": {"notes": ["A separate calculation of its harmonic spectrum, by frozen waves, found no imaginary mode at its own wavevectors."]}, "run_times": {"this_property": ["r²SCAN relaxation in a fixed cell, 3 runs (3 atoms, 9×9×9 k-mesh, 1 step): 6 to 8 s each on 4 vCPUs (AMD EPYC), summing to 21 s.", "r²SCAN DFPT Γ-point phonons with their ground state, 3 runs (3 atoms, 6×6×6 k-mesh): 12 to 17 s each on 4 vCPUs (Intel Xeon), summing to 46 s.", "Together these used 4.5 vCPU-minutes."]}}